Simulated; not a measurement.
{"formula": "Sc3Pd2CuAl3", "space_group": "P-62m", "property": "electric field gradients and quadrupole couplings", "method": {"name": "r²SCAN", "program": "our DFT code", "known_error": "In our tests on 74 crystals, 83 quadrupole couplings of various elements lay typically 10% from the measured ones, and within 25% four times in five, though small ones can be far off."}, "notes": ["The gradients are for atoms at rest. Vzz is the tensor's principal value of largest size. A coupling is the size of eQVzz/h, for the isotope's tabulated quadrupole moment Q (Stone, IAEA, INDC(NDS)-0833, 2021).", "The gradient at Pd is what is left of large parts that cancel. In our repeats of gradients over 0.3 × 10²¹ V/m² that passed our other checks, our DFT code's and VASP's sizes differed by over a quarter at 3 of 36 sites of Pd and 12 of 55 of Pt."], "caution": "Some of these results are doubtful; see the notes after them.", "structure": {"cell": {"a": 7.212, "c": 3.414}, "sites": [["Sc", "3f", 0.4047, 0, 0], ["Pd", "2d", "1/3", "2/3", 0.5], ["Cu", "1a", 0, 0, 0], ["Al", "3g", 0.7476, 0, 0.5]], "relaxed_in": "r²SCAN", "starting_structure": "a calculated one from the Open Quantum Materials Database"}, "values": {"sites": {"Sc": {"Vzz_1e21_V_per_m2": 1.71, "asymmetry": 0.27, "isotope": "45Sc", "quadrupole_coupling_size_MHz": 9.12, "highest_NQR_line_MHz": 1.94}, "Pd": {"Vzz_1e21_V_per_m2": 15.4, "asymmetry": 0.0, "isotope": "105Pd", "quadrupole_coupling_size_MHz": 246, "highest_NQR_line_MHz": 73.8}, "Cu": {"Vzz_1e21_V_per_m2": 3.93, "asymmetry": 0.0, "Vzz_axis": "along c", "isotope": "63Cu", "quadrupole_coupling_size_MHz": 20.9, "highest_NQR_line_MHz": 10.4}, "Al": {"Vzz_1e21_V_per_m2": 1.3, "asymmetry": 0.8, "isotope": "27Al", "quadrupole_coupling_size_MHz": 4.61, "highest_NQR_line_MHz": 1.26}}}, "ground_state": {"method": "r²SCAN", "program": "our DFT code", "energy_above_hull_meV_per_atom": 4, "magnetic_order": "none"}, "notes_on_the_results": {"notes": ["At Cu, a coarser mesh of k-points changes the gradient by 9%.", "By Löwdin's projections, Cu's d orbitals hold 9.69 electrons, and dxy + dx²−y² − (dxz + dyz)/2 − dz² is +0.01, with z along the axis of Vzz. These counts move charge from anions to cations, so they compare only between sites with like neighbours, and to about 0.03 electron. A positive imbalance makes Vzz more positive, but uneven p orbitals, which aren't counted, often outweigh it.", "At Sc, Pd and Al, a coarser mesh of k-points may change the gradient by up to a quarter, or by 0.04 × 10²¹ V/m² where it is small.", "Where the asymmetry is near 1, Vzz's sign and axis say little."]}, "run_times": {"this_property": ["Our DFT code, r²SCAN single point with electric field gradients (9 atoms, 3,456 k-points): 22 s on 16 vCPUs (AMD EPYC).", "Our DFT code, r²SCAN single point with electric field gradients (9 atoms, 1,539 k-points): 32 s on 4 vCPUs (AMD EPYC).", "Our DFT code, r²SCAN single point (9 atoms, 686 k-points): 26 s on 4 vCPUs (AMD EPYC).", "Together these used 9.7 vCPU-minutes."]}}